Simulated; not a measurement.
{"formula": "La2Ni9Al", "space_group": "Cmmm", "property": "magnetic ground state among collinear orders", "method": {"name": "r²SCAN", "program": "dft", "known_error": "On metals of V to Ni other than oxides and halides in our tests, it told rightly whether a magnet has a net moment or is an antiferromagnet in 82 of 96, made strong magnets' net moments 14% too large on average, and gave moments to 13 of 22 that have no magnetic order. Its competing phases and elements may have used any of our builds. Put on one zero, their energies agreed within 0.13 meV per atom in nine of ten, but about one magnetic run in fifty ended in another state."}, "notes": ["The moments are spins alone, and a site's is that within a sphere whose radius is about 0.4 of its atom's shortest bond.", "A label such as Ni1 counts that element's sites, in the structure's order.", "Moments that are too large can reverse the polarisation's sign, as they do in iron.", "In our tests r²SCAN made most magnetic metals' net moments too large, a few by over half. A weak moment can be several times too large, and even a large one may not be real."], "caution": "Some of these results are doubtful; see the notes after them.", "structure": {"cell": {"a": 5.027, "b": 8.545, "c": 7.983}, "sites": [["La", "4k", 0, 0, 0.2355], ["Ni", "2b", 0.5, 0, 0], ["Ni", "4e", 0.25, 0.25, 0], ["Ni", "4f", 0.25, 0.25, 0.5], ["Ni", "8n", 0, 0.331, 0.2495], ["Al", "2c", 0.5, 0, 0.5]], "relaxed_in": "r²SCAN", "starting_structure": "a calculated one from the Materials Project"}, "values": {"magnetic_order": "ferromagnetic", "kind_of_order_is_decided_in_this_method": true, "net_moment_μB_per_formula_unit": 1.59, "magnetisation_T": 0.11, "site_moments_μB": {"La": -0.04, "Ni1": 0.41, "Ni2": 0.33, "Ni3": 0.18, "Ni4": 0.16}, "spin_polarisation_at_fermi_level_percent": -41, "list_of_orders": [{"order": "parallel spins", "energy_meV_per_magnetic_atom": 0}, {"order": "no moments", "energy_meV_per_magnetic_atom": 12.7}]}, "ground_state": {"method": "r²SCAN", "program": "dft", "energy_above_hull_meV_per_atom": 4}, "notes_on_the_results": {"notes": ["By their coarse meshes of k-points, the list's energies can be several meV off.", "The polarisation is averaged over about 0.1 eV, and is negative since it favours the minority spin.", "DFT often gives a metal weak moments that the real one lacks, so this one's may not be real.", "This is the lowest state found from 11 collinear starts. The list's distances and energies, per magnetic atom, are from rougher runs with fewer k-points, on the structure relaxed from parallel spins. With the two compared states relaxed and with the full k-points, the best other state lies 11.7 meV per magnetic atom higher. The atoms that count as magnetic here are 1/3 of the Ni."]}}